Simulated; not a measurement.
{"formula": "Y3Rh2Si2", "space_group": "Pbcm", "property": "electric field gradients and quadrupole couplings", "method": {"name": "r²SCAN", "program": "dft", "known_error": "In our tests on 74 crystals, none a known magnet or with a U, 83 quadrupole couplings lay typically 10% from the measured ones, but small ones can be far off, and in four salts with nearly degenerate d orbitals Fe's Mössbauer splittings were mostly 1.6 to 3 times too large."}, "notes": ["The gradients are for atoms at rest. Vzz is the tensor's principal value of largest size. A site's number counts its element's sites in the structure's order.", "The gradients are those of the magnetic state, whose order, uneven filling of the orbitals or slight distortion can give a site a gradient or an asymmetry that the structure's symmetry forbids. Where it makes a site's atoms differ, the largest is given."], "caution": "Some of these results are doubtful; see the notes after them.", "values": {"sites": {"Y1": {"Vzz_1e21_V_per_m2": -5.24, "asymmetry": 0.45}, "Y2": {"Vzz_1e21_V_per_m2": 8.2, "asymmetry": 0.98}, "Rh": {"Vzz_1e21_V_per_m2": 13.3, "asymmetry": 0.3, "Vzz_axis": "at 89° to its shortest bond (to Si)"}, "Si1": {"Vzz_1e21_V_per_m2": -3.09, "asymmetry": 0.32}, "Si2": {"Vzz_1e21_V_per_m2": -0.41, "asymmetry": 0.94}}}, "structure": {"cell": {"a": 5.637, "b": 7.761, "c": 12.999}, "sites": [["Y", "4d", 0.1246, 0.2465, 0.25], ["Y", "8e", 0.3615, 0.6046, 0.1044], ["Rh", "8e", 0.1437, 0.5277, 0.5882], ["Si", "4c", 0.1039, 0.25, 0], ["Si", "4d", 0.3573, 0.8944, 0.25]], "relaxed_in": "r²SCAN", "starting_structure": "a calculated one from the Materials Project"}, "ground_state": {"method": "r²SCAN", "program": "dft", "energy_above_hull_meV_per_atom": 0, "magnetic_order": "ferromagnetic"}, "notes_on_the_results": {"notes": ["By Löwdin's projections, Rh's d orbitals hold 8.43 electrons, and dxy + dx²−y² − (dxz + dyz)/2 − dz² is −0.16, with z along the axis of Vzz. These counts move charge from anions to cations, so they compare only between sites with like neighbours, and to about 0.03 electron. A positive imbalance makes Vzz more positive, but uneven p orbitals, which aren't counted, often outweigh it.", "At Y1, Y2, Si1 and Si2, a coarser mesh of k-points may change the gradient by up to a quarter, or by 0.04 × 10²¹ V/m² where it is small.", "Where the asymmetry is near 1, Vzz's sign and axis say little.", "The remaining notes are on the crystal's structure and ground state.", "DFT often gives a metal weak moments that the real one lacks, so this one's may not be real."]}, "run_times": {"this_property": ["r²SCAN single point with electric field gradients, 2 runs (28 atoms, spin-polarised): 62 s (108 k-points) and 95 s (180 k-points) on 16 vCPUs (AMD EPYC).", "r²SCAN single point (28 atoms, 168 k-points, spin-polarised): 2.0 min on 16 vCPUs (AMD EPYC).", "Together these used 74 vCPU-minutes."]}}